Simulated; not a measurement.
{"series": "interstitial O in a stack of amorphous HfO₂ on monolayer MoS₂, by its depth at interface 1, monolayer MoS₂ under amorphous HfO₂", "what_changes": "its depth, and with it the local bonds and strain, and the potential of any built-in field, which in a glass is an accident of this small cell", "about": "These values are gathered from the members' own records, and the series may have further members that aren't given here. A pair of members is compared in the methods that have both. The methods disagree on it if two put it in opposite orders, each by more than any stated margin, and it's otherwise too close to tell if one is within that margin. Signs are counted likewise. A percentage is null where the mean size is within the margin. Agreement between methods doesn't show that they're right.", "quantities": [{"quantity": "the formation energy of charge 0, in eV, with atoms exchanged with their elements", "methods_and_checks": ["Plane-wave PAW DFT, with waves that fade out about a cutoff of 510 eV and end at 561, the one k-point (¼, ¼, ¼) and 0.01 eV of Gaussian smearing. The meta-GGA r²SCAN and the screened hybrid HSE06 each relaxed all the atoms, at a fixed lattice. In this stack r²SCAN has rVV10 and HSE06 has D3(BJ), and the others have no dispersion. In the model that corrects for periodic images, the sheet has its bulk crystal's permittivities over one layer's spacing, and a further 0.6 Å of vacuum, with smoothed edges, parts it from the insulator on each side. That width was fitted to the far atoms' potentials in 58 charged states of such stacks with glasses, and in five with h-BN. Each cell is a periodic stack of 200 to 350 atoms or so, and a charge's images are corrected for in a model of layered dielectrics. Each charge has the lowest form that a search found near that site with the charge kept at the defect. Where a level lies outside the stack's gap, one of its charges is only metastable, and may lie several eV over a form that gives its carrier to the bands. A layer's band edges are calculated apart, in the same functional on a k-mesh, and lined up by the potential at its inner atoms. They are the bulk material's, and lack a thin layer's confinement, though a monolayer's are those of the lone sheet. A crystal's have r²SCAN's shift from spin–orbit coupling, which nothing else has, and a glass's lie in the tails of its bands. Against 10 measured levels of dangling bonds at Si and SiC under SiO₂, HSE06 was 0.58 eV off on average (28% of the gap). That failed our check, as it did no better between like cases than predicting no change. On Si its +1/0 levels were on average 0.31 eV too low (28%), and its 0/−1 levels 0.13 eV too high (12%). On SiC those of a C adatom over a second-layer C, which may not be the measured centre, were 2.01 eV too high (62%). Against 46 measured levels of main-group defects in bulk crystals, placed in the middle of such stacks' channels, HSE06 gave a value for 43, and was 0.13 eV off on average (7% of the gap). That missed our marks, but beat predicting no change between like cases. Against 24 measured levels of transition metals placed likewise, HSE06 was 0.18 eV off on average (13% of the gap). That passed our check. Against 9 measured levels in insulators, which are less surely assigned, HSE06 gave a value for 7, and was 0.54 eV off on average (8% of the insulator's calculated gap), mostly too low. That missed our marks, but beat predicting no change between like cases. Against 36 measured valence offsets at insulators, HSE06 was 0.73 eV off on average (36% of their size), mostly too low. That missed our marks, but beat predicting no change between like cases. HSE06's isotropic hyperfine couplings were a median of 22% from 9 measured ones. That missed our marks, but beat predicting no change between like cases."], "members": [{"member": "0.4 Å into the monolayer MoS₂ from interface 1, monolayer MoS₂ under amorphous HfO₂ (started beside O166)", "note": "In HSE06's charge 0 the stack has rebonded well beyond the defect, and an atom over 5 Å away has moved by over 1 Å. Its energy and levels include that rearrangement. In HSE06's charge 0 the whole sheet has slid along the film, as only so small a cell allows. That is in its energy. In HSE06's charge +1 and 0 the added atom has displaced one of the stack's own, which leaves O166 or O128 as the interstitial. In HSE06's charge 0 the atoms that have moved or rebonded reach nearly or right across the cell, so that form may need its own periodic images. ", "HSE06": -0.75, "HISS": -0.64, "r²SCAN": -0.79}, {"member": "0.1 Å into the monolayer MoS₂ from interface 1, monolayer MoS₂ under amorphous HfO₂ (started beside O124)", "note": "In HSE06's charge −2 one of the stack's own H atoms has left its bond (O155–H191), which makes another defect. Its energy and levels include that reaction.", "HSE06": -0.83, "HISS": -0.65, "r²SCAN": -0.93}, {"member": "0.1 Å into the monolayer MoS₂ from interface 1, monolayer MoS₂ under amorphous HfO₂ (started beside S7)", "note": "In HSE06's charge −2 one of the stack's own H atoms has left its bond (O155–H191), which makes another defect. Its energy and levels include that reaction.", "HSE06": -0.83, "HISS": -0.65, "r²SCAN": -0.93}, {"member": "0.1 Å into the monolayer MoS₂ from interface 1, monolayer MoS₂ under amorphous HfO₂ (started beside O160)", "note": "In HSE06's charge −2 one of the stack's own H atoms has left its bond (O155–H191), which makes another defect. Its energy and levels include that reaction.", "HSE06": -0.83, "HISS": -0.65, "r²SCAN": -0.93}, {"member": "3.7 Å into the amorphous HfO₂ from interface 2, monolayer MoS₂ over amorphous HfO₂ (started beside O159)", "note": "Its own record counts from the other face of monolayer MoS₂, whose edge differs by -0.00 eV in HSE06. In HSE06's charge 0 the added atom has displaced one of the stack's own, which leaves O130 as the interstitial. A cell of twice the area moves HSE06's energy of charge −1 by -0.23 eV, so the values aren't converged to better than that. In a cell of twice the area, charge −1 relaxed to other bonds, which is part of its change there.", "HSE06": 0.65, "HISS": 0.84, "r²SCAN": 0.48}], "agreement": {"margin": 0.05, "all methods": {"on_each_member's_sign": {"agree": 5, "disagree": 0}, "on_each_pair's_order": {"agree": 4, "disagree": 0, "too_close_to_tell": 6}}, "HISS against HSE06": {"on_each_member's_sign": {"agree": 5, "disagree": 0}, "on_each_pair's_order": {"agree": 4, "disagree": 0, "too_close_to_tell": 6}, "mean_difference": 0.168, "mean_absolute_difference_as_percent_of_the_mean_size": 21.6, "mean_absolute_difference_in_changes_between_members_as_percent_of_their_mean_size": 5.3}, "r²SCAN against HSE06": {"on_each_member's_sign": {"agree": 5, "disagree": 0}, "on_each_pair's_order": {"agree": 7, "disagree": 0, "too_close_to_tell": 3}, "mean_difference": -0.102, "mean_absolute_difference_as_percent_of_the_mean_size": 13.1, "mean_absolute_difference_in_changes_between_members_as_percent_of_their_mean_size": 8.6}}}, {"quantity": "the level 0/−1, in eV over the valence edge of monolayer MoS₂", "methods_and_checks": ["Plane-wave PAW DFT, with waves that fade out about a cutoff of 510 eV and end at 561, the one k-point (¼, ¼, ¼) and 0.01 eV of Gaussian smearing. The meta-GGA r²SCAN and the screened hybrid HSE06 each relaxed all the atoms, at a fixed lattice. In this stack r²SCAN has rVV10 and HSE06 has D3(BJ), and the others have no dispersion. In the model that corrects for periodic images, the sheet has its bulk crystal's permittivities over one layer's spacing, and a further 0.6 Å of vacuum, with smoothed edges, parts it from the insulator on each side. That width was fitted to the far atoms' potentials in 58 charged states of such stacks with glasses, and in five with h-BN. Each cell is a periodic stack of 200 to 350 atoms or so, and a charge's images are corrected for in a model of layered dielectrics. Each charge has the lowest form that a search found near that site with the charge kept at the defect. Where a level lies outside the stack's gap, one of its charges is only metastable, and may lie several eV over a form that gives its carrier to the bands. A layer's band edges are calculated apart, in the same functional on a k-mesh, and lined up by the potential at its inner atoms. They are the bulk material's, and lack a thin layer's confinement, though a monolayer's are those of the lone sheet. A crystal's have r²SCAN's shift from spin–orbit coupling, which nothing else has, and a glass's lie in the tails of its bands. Against 10 measured levels of dangling bonds at Si and SiC under SiO₂, HSE06 was 0.58 eV off on average (28% of the gap). That failed our check, as it did no better between like cases than predicting no change. On Si its +1/0 levels were on average 0.31 eV too low (28%), and its 0/−1 levels 0.13 eV too high (12%). On SiC those of a C adatom over a second-layer C, which may not be the measured centre, were 2.01 eV too high (62%). Against 46 measured levels of main-group defects in bulk crystals, placed in the middle of such stacks' channels, HSE06 gave a value for 43, and was 0.13 eV off on average (7% of the gap). That missed our marks, but beat predicting no change between like cases. Against 24 measured levels of transition metals placed likewise, HSE06 was 0.18 eV off on average (13% of the gap). That passed our check. Against 9 measured levels in insulators, which are less surely assigned, HSE06 gave a value for 7, and was 0.54 eV off on average (8% of the insulator's calculated gap), mostly too low. That missed our marks, but beat predicting no change between like cases. Against 36 measured valence offsets at insulators, HSE06 was 0.73 eV off on average (36% of their size), mostly too low. That missed our marks, but beat predicting no change between like cases. HSE06's isotropic hyperfine couplings were a median of 22% from 9 measured ones. That missed our marks, but beat predicting no change between like cases."], "members": [{"member": "in charge 0, 0.1 Å into the monolayer MoS₂ from interface 1, monolayer MoS₂ under amorphous HfO₂; in charge −1, 0.0 Å into the amorphous HfO₂ from interface 1, monolayer MoS₂ under amorphous HfO₂ (started beside O124)", "note": "In HSE06 these two charges are never the lowest together. In HSE06's charge −2 one of the stack's own H atoms has left its bond (O155–H191), which makes another defect. Its energy and levels include that reaction.", "HSE06": 2.02, "TASK": 1.96, "r²SCAN": 1.71}, {"member": "in charge 0, 0.1 Å into the monolayer MoS₂ from interface 1, monolayer MoS₂ under amorphous HfO₂; in charge −1, 0.0 Å into the amorphous HfO₂ from interface 1, monolayer MoS₂ under amorphous HfO₂ (started beside S7)", "note": "In HSE06 these two charges are never the lowest together. In HSE06's charge −2 one of the stack's own H atoms has left its bond (O155–H191), which makes another defect. Its energy and levels include that reaction.", "HSE06": 2.02, "TASK": 1.95, "r²SCAN": 1.71}, {"member": "in charge 0, 0.1 Å into the monolayer MoS₂ from interface 1, monolayer MoS₂ under amorphous HfO₂; in charge −1, 0.0 Å into the amorphous HfO₂ from interface 1, monolayer MoS₂ under amorphous HfO₂ (started beside O160)", "note": "In HSE06 these two charges are never the lowest together. In HSE06's charge −2 one of the stack's own H atoms has left its bond (O155–H191), which makes another defect. Its energy and levels include that reaction.", "HSE06": 2.02, "TASK": 1.96, "r²SCAN": 1.71}, {"member": "in charge 0, 0.4 Å into the monolayer MoS₂ from interface 1, monolayer MoS₂ under amorphous HfO₂; in charge −1, 3.4 Å into the amorphous HfO₂ from interface 1, monolayer MoS₂ under amorphous HfO₂ (started beside O166)", "note": "In HSE06 these two charges are never the lowest together. In HSE06's charge 0 the stack has rebonded well beyond the defect, and an atom over 5 Å away has moved by over 1 Å. Its energy and levels include that rearrangement. In HSE06's charge 0 the whole sheet has slid along the film, as only so small a cell allows. That is in its energy. In HSE06's charge +1 and 0 the added atom has displaced one of the stack's own, which leaves O166 or O128 as the interstitial. In HSE06's charge 0 the atoms that have moved or rebonded reach nearly or right across the cell, so that form may need its own periodic images. ", "HISS": 3.17}, {"member": "in charge 0, 3.7 Å into the amorphous HfO₂ from interface 2, monolayer MoS₂ over amorphous HfO₂; in charge −1, 5.8 Å into the amorphous HfO₂ from interface 1, monolayer MoS₂ under amorphous HfO₂ (started beside O159)", "note": "In HSE06 these two charges are never the lowest together. Its own record counts from the other face of monolayer MoS₂, whose edge differs by -0.00 eV in HSE06. In HSE06's charge 0 the added atom has displaced one of the stack's own, which leaves O130 as the interstitial. A cell of twice the area moves HSE06's energy of charge −1 by -0.23 eV, so the values aren't converged to better than that. In a cell of twice the area, charge −1 relaxed to other bonds, which is part of its change there.", "HSE06": 1.98, "HISS": 2.1, "TASK": 1.55, "r²SCAN": 1.42}]}, {"quantity": "the formation energy of charge −1, in eV, with atoms exchanged with their elements and the Fermi level at the valence edge of monolayer MoS₂", "methods_and_checks": ["Plane-wave PAW DFT, with waves that fade out about a cutoff of 510 eV and end at 561, the one k-point (¼, ¼, ¼) and 0.01 eV of Gaussian smearing. The meta-GGA r²SCAN and the screened hybrid HSE06 each relaxed all the atoms, at a fixed lattice. In this stack r²SCAN has rVV10 and HSE06 has D3(BJ), and the others have no dispersion. In the model that corrects for periodic images, the sheet has its bulk crystal's permittivities over one layer's spacing, and a further 0.6 Å of vacuum, with smoothed edges, parts it from the insulator on each side. That width was fitted to the far atoms' potentials in 58 charged states of such stacks with glasses, and in five with h-BN. Each cell is a periodic stack of 200 to 350 atoms or so, and a charge's images are corrected for in a model of layered dielectrics. Each charge has the lowest form that a search found near that site with the charge kept at the defect. Where a level lies outside the stack's gap, one of its charges is only metastable, and may lie several eV over a form that gives its carrier to the bands. A layer's band edges are calculated apart, in the same functional on a k-mesh, and lined up by the potential at its inner atoms. They are the bulk material's, and lack a thin layer's confinement, though a monolayer's are those of the lone sheet. A crystal's have r²SCAN's shift from spin–orbit coupling, which nothing else has, and a glass's lie in the tails of its bands. Against 10 measured levels of dangling bonds at Si and SiC under SiO₂, HSE06 was 0.58 eV off on average (28% of the gap). That failed our check, as it did no better between like cases than predicting no change. On Si its +1/0 levels were on average 0.31 eV too low (28%), and its 0/−1 levels 0.13 eV too high (12%). On SiC those of a C adatom over a second-layer C, which may not be the measured centre, were 2.01 eV too high (62%). Against 46 measured levels of main-group defects in bulk crystals, placed in the middle of such stacks' channels, HSE06 gave a value for 43, and was 0.13 eV off on average (7% of the gap). That missed our marks, but beat predicting no change between like cases. Against 24 measured levels of transition metals placed likewise, HSE06 was 0.18 eV off on average (13% of the gap). That passed our check. Against 9 measured levels in insulators, which are less surely assigned, HSE06 gave a value for 7, and was 0.54 eV off on average (8% of the insulator's calculated gap), mostly too low. That missed our marks, but beat predicting no change between like cases. Against 36 measured valence offsets at insulators, HSE06 was 0.73 eV off on average (36% of their size), mostly too low. That missed our marks, but beat predicting no change between like cases. HSE06's isotropic hyperfine couplings were a median of 22% from 9 measured ones. That missed our marks, but beat predicting no change between like cases."], "members": [{"member": "0.0 Å into the amorphous HfO₂ from interface 1, monolayer MoS₂ under amorphous HfO₂ (started beside O124)", "note": "In HSE06's charge −2 one of the stack's own H atoms has left its bond (O155–H191), which makes another defect. Its energy and levels include that reaction.", "HSE06": 1.2, "r²SCAN": 0.78}, {"member": "0.0 Å into the amorphous HfO₂ from interface 1, monolayer MoS₂ under amorphous HfO₂ (started beside S7)", "note": "In HSE06's charge −2 one of the stack's own H atoms has left its bond (O155–H191), which makes another defect. Its energy and levels include that reaction.", "HSE06": 1.2, "r²SCAN": 0.78}, {"member": "0.0 Å into the amorphous HfO₂ from interface 1, monolayer MoS₂ under amorphous HfO₂ (started beside O160)", "note": "In HSE06's charge −2 one of the stack's own H atoms has left its bond (O155–H191), which makes another defect. Its energy and levels include that reaction.", "HSE06": 1.2, "r²SCAN": 0.78}, {"member": "3.4 Å into the amorphous HfO₂ from interface 1, monolayer MoS₂ under amorphous HfO₂ (started beside O166)", "note": "In HSE06's charge 0 the stack has rebonded well beyond the defect, and an atom over 5 Å away has moved by over 1 Å. Its energy and levels include that rearrangement. In HSE06's charge 0 the whole sheet has slid along the film, as only so small a cell allows. That is in its energy. In HSE06's charge +1 and 0 the added atom has displaced one of the stack's own, which leaves O166 or O128 as the interstitial. In HSE06's charge 0 the atoms that have moved or rebonded reach nearly or right across the cell, so that form may need its own periodic images. ", "HISS": 2.54}, {"member": "5.8 Å into the amorphous HfO₂ from interface 1, monolayer MoS₂ under amorphous HfO₂ (started beside O159)", "note": "Its own record counts from the other face of monolayer MoS₂, whose edge differs by -0.00 eV in HSE06. In HSE06's charge 0 the added atom has displaced one of the stack's own, which leaves O130 as the interstitial. A cell of twice the area moves HSE06's energy of charge −1 by -0.23 eV, so the values aren't converged to better than that. In a cell of twice the area, charge −1 relaxed to other bonds, which is part of its change there.", "HSE06": 2.63, "HISS": 2.94, "r²SCAN": 1.9}]}, {"quantity": "the level 0/−2, in eV over the valence edge of monolayer MoS₂", "methods_and_checks": ["Plane-wave PAW DFT, with waves that fade out about a cutoff of 510 eV and end at 561, the one k-point (¼, ¼, ¼) and 0.01 eV of Gaussian smearing. The meta-GGA r²SCAN and the screened hybrid HSE06 each relaxed all the atoms, at a fixed lattice. In this stack r²SCAN has rVV10 and HSE06 has D3(BJ), and the others have no dispersion. In the model that corrects for periodic images, the sheet has its bulk crystal's permittivities over one layer's spacing, and a further 0.6 Å of vacuum, with smoothed edges, parts it from the insulator on each side. That width was fitted to the far atoms' potentials in 58 charged states of such stacks with glasses, and in five with h-BN. Each cell is a periodic stack of 200 to 350 atoms or so, and a charge's images are corrected for in a model of layered dielectrics. Each charge has the lowest form that a search found near that site with the charge kept at the defect. Where a level lies outside the stack's gap, one of its charges is only metastable, and may lie several eV over a form that gives its carrier to the bands. A layer's band edges are calculated apart, in the same functional on a k-mesh, and lined up by the potential at its inner atoms. They are the bulk material's, and lack a thin layer's confinement, though a monolayer's are those of the lone sheet. A crystal's have r²SCAN's shift from spin–orbit coupling, which nothing else has, and a glass's lie in the tails of its bands. Against 10 measured levels of dangling bonds at Si and SiC under SiO₂, HSE06 was 0.58 eV off on average (28% of the gap). That failed our check, as it did no better between like cases than predicting no change. On Si its +1/0 levels were on average 0.31 eV too low (28%), and its 0/−1 levels 0.13 eV too high (12%). On SiC those of a C adatom over a second-layer C, which may not be the measured centre, were 2.01 eV too high (62%). Against 46 measured levels of main-group defects in bulk crystals, placed in the middle of such stacks' channels, HSE06 gave a value for 43, and was 0.13 eV off on average (7% of the gap). That missed our marks, but beat predicting no change between like cases. Against 24 measured levels of transition metals placed likewise, HSE06 was 0.18 eV off on average (13% of the gap). That passed our check. Against 9 measured levels in insulators, which are less surely assigned, HSE06 gave a value for 7, and was 0.54 eV off on average (8% of the insulator's calculated gap), mostly too low. That missed our marks, but beat predicting no change between like cases. Against 36 measured valence offsets at insulators, HSE06 was 0.73 eV off on average (36% of their size), mostly too low. That missed our marks, but beat predicting no change between like cases. HSE06's isotropic hyperfine couplings were a median of 22% from 9 measured ones. That missed our marks, but beat predicting no change between like cases."], "members": [{"member": "in charge 0, 0.1 Å into the monolayer MoS₂ from interface 1, monolayer MoS₂ under amorphous HfO₂; in charge −2, 0.7 Å into the amorphous HfO₂ from interface 1, monolayer MoS₂ under amorphous HfO₂ (started beside O160)", "note": "In HSE06's charge −2 one of the stack's own H atoms has left its bond (O155–H191), which makes another defect. Its energy and levels include that reaction.", "HSE06": 1.61, "HISS": 1.71, "TASK": 1.51, "r²SCAN": 1.21}, {"member": "in charge 0, 0.1 Å into the monolayer MoS₂ from interface 1, monolayer MoS₂ under amorphous HfO₂; in charge −2, 0.8 Å into the amorphous HfO₂ from interface 1, monolayer MoS₂ under amorphous HfO₂ (started beside O124)", "note": "In HSE06's charge −2 one of the stack's own H atoms has left its bond (O155–H191), which makes another defect. Its energy and levels include that reaction.", "HSE06": 1.56, "HISS": 1.66, "TASK": 1.46, "r²SCAN": 1.15}, {"member": "in charge 0, 0.1 Å into the monolayer MoS₂ from interface 1, monolayer MoS₂ under amorphous HfO₂; in charge −2, 0.8 Å into the amorphous HfO₂ from interface 1, monolayer MoS₂ under amorphous HfO₂ (started beside S7)", "note": "In HSE06's charge −2 one of the stack's own H atoms has left its bond (O155–H191), which makes another defect. Its energy and levels include that reaction.", "HSE06": 1.56, "HISS": 1.66, "TASK": 1.46, "r²SCAN": 1.15}, {"member": "in charge 0, 0.4 Å into the monolayer MoS₂ from interface 1, monolayer MoS₂ under amorphous HfO₂; in charge −2, 3.3 Å into the amorphous HfO₂ from interface 1, monolayer MoS₂ under amorphous HfO₂ (started beside O166)", "note": "In HSE06's charge 0 the stack has rebonded well beyond the defect, and an atom over 5 Å away has moved by over 1 Å. Its energy and levels include that rearrangement. In HSE06's charge 0 the whole sheet has slid along the film, as only so small a cell allows. That is in its energy. In HSE06's charge +1 and 0 the added atom has displaced one of the stack's own, which leaves O166 or O128 as the interstitial. In HSE06's charge 0 the atoms that have moved or rebonded reach nearly or right across the cell, so that form may need its own periodic images. ", "HSE06": 1.82, "HISS": 1.95, "TASK": 1.59, "r²SCAN": 1.35}, {"member": "in charge 0, 3.7 Å into the amorphous HfO₂ from interface 2, monolayer MoS₂ over amorphous HfO₂; in charge −2, 5.2 Å into the amorphous HfO₂ from interface 1, monolayer MoS₂ under amorphous HfO₂ (started beside O159)", "note": "Its own record counts from the other face of monolayer MoS₂, whose edge differs by -0.00 eV in HSE06. In HSE06's charge 0 the added atom has displaced one of the stack's own, which leaves O130 as the interstitial. A cell of twice the area moves HSE06's energy of charge −1 by -0.23 eV, so the values aren't converged to better than that. In a cell of twice the area, charge −1 relaxed to other bonds, which is part of its change there.", "HSE06": 1.32, "HISS": 1.4, "TASK": 1.02, "r²SCAN": 0.93}], "agreement": {"margin": 0.05, "HISS against HSE06": {"on_each_member's_sign": {"agree": 5, "disagree": 0}, "on_each_pair's_order": {"agree": 7, "disagree": 0, "too_close_to_tell": 3}, "mean_difference": 0.102, "mean_absolute_difference_as_percent_of_the_mean_size": 6.5, "mean_absolute_difference_in_changes_between_members_as_percent_of_their_mean_size": 9.5}, "TASK against HSE06": {"on_each_member's_sign": {"agree": 5, "disagree": 0}, "on_each_pair's_order": {"agree": 7, "disagree": 0, "too_close_to_tell": 3}, "mean_difference": -0.166, "mean_absolute_difference_as_percent_of_the_mean_size": 10.5, "mean_absolute_difference_in_changes_between_members_as_percent_of_their_mean_size": 50.5}, "r²SCAN against HSE06": {"on_each_member's_sign": {"agree": 5, "disagree": 0}, "on_each_pair's_order": {"agree": 7, "disagree": 0, "too_close_to_tell": 3}, "mean_difference": -0.416, "mean_absolute_difference_as_percent_of_the_mean_size": 26.4, "mean_absolute_difference_in_changes_between_members_as_percent_of_their_mean_size": 16.2}}}, {"quantity": "the level +1/0, in eV over the valence edge of monolayer MoS₂", "methods_and_checks": ["Plane-wave PAW DFT, with waves that fade out about a cutoff of 510 eV and end at 561, the one k-point (¼, ¼, ¼) and 0.01 eV of Gaussian smearing. The meta-GGA r²SCAN and the screened hybrid HSE06 each relaxed all the atoms, at a fixed lattice. In this stack r²SCAN has rVV10 and HSE06 has D3(BJ), and the others have no dispersion. In the model that corrects for periodic images, the sheet has its bulk crystal's permittivities over one layer's spacing, and a further 0.6 Å of vacuum, with smoothed edges, parts it from the insulator on each side. That width was fitted to the far atoms' potentials in 58 charged states of such stacks with glasses, and in five with h-BN. Each cell is a periodic stack of 200 to 350 atoms or so, and a charge's images are corrected for in a model of layered dielectrics. Each charge has the lowest form that a search found near that site with the charge kept at the defect. Where a level lies outside the stack's gap, one of its charges is only metastable, and may lie several eV over a form that gives its carrier to the bands. A layer's band edges are calculated apart, in the same functional on a k-mesh, and lined up by the potential at its inner atoms. They are the bulk material's, and lack a thin layer's confinement, though a monolayer's are those of the lone sheet. A crystal's have r²SCAN's shift from spin–orbit coupling, which nothing else has, and a glass's lie in the tails of its bands. Against 10 measured levels of dangling bonds at Si and SiC under SiO₂, HSE06 was 0.58 eV off on average (28% of the gap). That failed our check, as it did no better between like cases than predicting no change. On Si its +1/0 levels were on average 0.31 eV too low (28%), and its 0/−1 levels 0.13 eV too high (12%). On SiC those of a C adatom over a second-layer C, which may not be the measured centre, were 2.01 eV too high (62%). Against 46 measured levels of main-group defects in bulk crystals, placed in the middle of such stacks' channels, HSE06 gave a value for 43, and was 0.13 eV off on average (7% of the gap). That missed our marks, but beat predicting no change between like cases. Against 24 measured levels of transition metals placed likewise, HSE06 was 0.18 eV off on average (13% of the gap). That passed our check. Against 9 measured levels in insulators, which are less surely assigned, HSE06 gave a value for 7, and was 0.54 eV off on average (8% of the insulator's calculated gap), mostly too low. That missed our marks, but beat predicting no change between like cases. Against 36 measured valence offsets at insulators, HSE06 was 0.73 eV off on average (36% of their size), mostly too low. That missed our marks, but beat predicting no change between like cases. HSE06's isotropic hyperfine couplings were a median of 22% from 9 measured ones. That missed our marks, but beat predicting no change between like cases."], "members": [{"member": "in charge +1, 1.1 Å into the amorphous HfO₂ from interface 1, monolayer MoS₂ under amorphous HfO₂; in charge 0, 0.4 Å into the monolayer MoS₂ from interface 1, monolayer MoS₂ under amorphous HfO₂ (started beside O166)", "note": "In HSE06's charge 0 the stack has rebonded well beyond the defect, and an atom over 5 Å away has moved by over 1 Å. Its energy and levels include that rearrangement. In HSE06's charge 0 the whole sheet has slid along the film, as only so small a cell allows. That is in its energy. In HSE06's charge +1 and 0 the added atom has displaced one of the stack's own, which leaves O166 or O128 as the interstitial. In HSE06's charge 0 the atoms that have moved or rebonded reach nearly or right across the cell, so that form may need its own periodic images. ", "HSE06": -0.6, "HISS": -0.53, "TASK": -1.16, "r²SCAN": -0.92}, {"member": "in charge +1, 5.9 Å into the amorphous HfO₂ from interface 1, monolayer MoS₂ under amorphous HfO₂; in charge 0, 3.7 Å into the amorphous HfO₂ from interface 2, monolayer MoS₂ over amorphous HfO₂ (started beside O159)", "note": "Its own record counts from the other face of monolayer MoS₂, whose edge differs by -0.00 eV in HSE06. In HSE06's charge 0 the added atom has displaced one of the stack's own, which leaves O130 as the interstitial. A cell of twice the area moves HSE06's energy of charge −1 by -0.23 eV, so the values aren't converged to better than that. In a cell of twice the area, charge −1 relaxed to other bonds, which is part of its change there.", "HSE06": -0.26, "HISS": -0.19, "TASK": -0.66, "r²SCAN": -0.62}], "agreement": {"margin": 0.05, "HISS against HSE06": {"on_each_member's_sign": {"agree": 2, "disagree": 0}, "on_each_pair's_order": {"agree": 1, "disagree": 0}, "mean_difference": 0.07, "mean_absolute_difference_as_percent_of_the_mean_size": 16.3, "mean_absolute_difference_in_changes_between_members_as_percent_of_their_mean_size": 0.0}, "TASK against HSE06": {"on_each_member's_sign": {"agree": 2, "disagree": 0}, "on_each_pair's_order": {"agree": 1, "disagree": 0}, "mean_difference": -0.48, "mean_absolute_difference_as_percent_of_the_mean_size": 111.6, "mean_absolute_difference_in_changes_between_members_as_percent_of_their_mean_size": 47.1}, "r²SCAN against HSE06": {"on_each_member's_sign": {"agree": 2, "disagree": 0}, "on_each_pair's_order": {"agree": 1, "disagree": 0}, "mean_difference": -0.34, "mean_absolute_difference_as_percent_of_the_mean_size": 79.1, "mean_absolute_difference_in_changes_between_members_as_percent_of_their_mean_size": 11.8}}}, {"quantity": "the level −1/−2, in eV over the valence edge of monolayer MoS₂", "methods_and_checks": ["Plane-wave PAW DFT, with waves that fade out about a cutoff of 510 eV and end at 561, the one k-point (¼, ¼, ¼) and 0.01 eV of Gaussian smearing. The meta-GGA r²SCAN and the screened hybrid HSE06 each relaxed all the atoms, at a fixed lattice. In this stack r²SCAN has rVV10 and HSE06 has D3(BJ), and the others have no dispersion. In the model that corrects for periodic images, the sheet has its bulk crystal's permittivities over one layer's spacing, and a further 0.6 Å of vacuum, with smoothed edges, parts it from the insulator on each side. That width was fitted to the far atoms' potentials in 58 charged states of such stacks with glasses, and in five with h-BN. Each cell is a periodic stack of 200 to 350 atoms or so, and a charge's images are corrected for in a model of layered dielectrics. Each charge has the lowest form that a search found near that site with the charge kept at the defect. Where a level lies outside the stack's gap, one of its charges is only metastable, and may lie several eV over a form that gives its carrier to the bands. A layer's band edges are calculated apart, in the same functional on a k-mesh, and lined up by the potential at its inner atoms. They are the bulk material's, and lack a thin layer's confinement, though a monolayer's are those of the lone sheet. A crystal's have r²SCAN's shift from spin–orbit coupling, which nothing else has, and a glass's lie in the tails of its bands. Against 10 measured levels of dangling bonds at Si and SiC under SiO₂, HSE06 was 0.58 eV off on average (28% of the gap). That failed our check, as it did no better between like cases than predicting no change. On Si its +1/0 levels were on average 0.31 eV too low (28%), and its 0/−1 levels 0.13 eV too high (12%). On SiC those of a C adatom over a second-layer C, which may not be the measured centre, were 2.01 eV too high (62%). Against 46 measured levels of main-group defects in bulk crystals, placed in the middle of such stacks' channels, HSE06 gave a value for 43, and was 0.13 eV off on average (7% of the gap). That missed our marks, but beat predicting no change between like cases. Against 24 measured levels of transition metals placed likewise, HSE06 was 0.18 eV off on average (13% of the gap). That passed our check. Against 9 measured levels in insulators, which are less surely assigned, HSE06 gave a value for 7, and was 0.54 eV off on average (8% of the insulator's calculated gap), mostly too low. That missed our marks, but beat predicting no change between like cases. Against 36 measured valence offsets at insulators, HSE06 was 0.73 eV off on average (36% of their size), mostly too low. That missed our marks, but beat predicting no change between like cases. HSE06's isotropic hyperfine couplings were a median of 22% from 9 measured ones. That missed our marks, but beat predicting no change between like cases."], "members": [{"member": "in charge −1, 0.0 Å into the amorphous HfO₂ from interface 1, monolayer MoS₂ under amorphous HfO₂; in charge −2, 0.7 Å into the amorphous HfO₂ from interface 1, monolayer MoS₂ under amorphous HfO₂ (started beside O160)", "note": "In HSE06 these two charges are never the lowest together. In HSE06's charge −2 one of the stack's own H atoms has left its bond (O155–H191), which makes another defect. Its energy and levels include that reaction.", "HSE06": 1.2, "TASK": 1.06, "r²SCAN": 0.71}, {"member": "in charge −1, 0.0 Å into the amorphous HfO₂ from interface 1, monolayer MoS₂ under amorphous HfO₂; in charge −2, 0.8 Å into the amorphous HfO₂ from interface 1, monolayer MoS₂ under amorphous HfO₂ (started beside O124)", "note": "In HSE06 these two charges are never the lowest together. In HSE06's charge −2 one of the stack's own H atoms has left its bond (O155–H191), which makes another defect. Its energy and levels include that reaction.", "HSE06": 1.09, "TASK": 0.96, "r²SCAN": 0.58}, {"member": "in charge −1, 0.0 Å into the amorphous HfO₂ from interface 1, monolayer MoS₂ under amorphous HfO₂; in charge −2, 0.8 Å into the amorphous HfO₂ from interface 1, monolayer MoS₂ under amorphous HfO₂ (started beside S7)", "note": "In HSE06 these two charges are never the lowest together. In HSE06's charge −2 one of the stack's own H atoms has left its bond (O155–H191), which makes another defect. Its energy and levels include that reaction.", "HSE06": 1.09, "TASK": 0.97, "r²SCAN": 0.58}, {"member": "in charge −1, 3.4 Å into the amorphous HfO₂ from interface 1, monolayer MoS₂ under amorphous HfO₂; in charge −2, 3.3 Å into the amorphous HfO₂ from interface 1, monolayer MoS₂ under amorphous HfO₂ (started beside O166)", "note": "In HSE06 these two charges are never the lowest together. In HSE06's charge 0 the stack has rebonded well beyond the defect, and an atom over 5 Å away has moved by over 1 Å. Its energy and levels include that rearrangement. In HSE06's charge 0 the whole sheet has slid along the film, as only so small a cell allows. That is in its energy. In HSE06's charge +1 and 0 the added atom has displaced one of the stack's own, which leaves O166 or O128 as the interstitial. In HSE06's charge 0 the atoms that have moved or rebonded reach nearly or right across the cell, so that form may need its own periodic images. ", "HISS": 0.73}, {"member": "in charge −1, 5.8 Å into the amorphous HfO₂ from interface 1, monolayer MoS₂ under amorphous HfO₂; in charge −2, 5.2 Å into the amorphous HfO₂ from interface 1, monolayer MoS₂ under amorphous HfO₂ (started beside O159)", "note": "In HSE06 these two charges are never the lowest together. Its own record counts from the other face of monolayer MoS₂, whose edge differs by -0.00 eV in HSE06. In HSE06's charge 0 the added atom has displaced one of the stack's own, which leaves O130 as the interstitial. A cell of twice the area moves HSE06's energy of charge −1 by -0.23 eV, so the values aren't converged to better than that. In a cell of twice the area, charge −1 relaxed to other bonds, which is part of its change there.", "HSE06": 0.66, "HISS": 0.7, "TASK": 0.5, "r²SCAN": 0.45}]}, {"quantity": "the formation energy of charge −2, in eV, with atoms exchanged with their elements and the Fermi level at the valence edge of monolayer MoS₂", "methods_and_checks": ["Plane-wave PAW DFT, with waves that fade out about a cutoff of 510 eV and end at 561, the one k-point (¼, ¼, ¼) and 0.01 eV of Gaussian smearing. The meta-GGA r²SCAN and the screened hybrid HSE06 each relaxed all the atoms, at a fixed lattice. In this stack r²SCAN has rVV10 and HSE06 has D3(BJ), and the others have no dispersion. In the model that corrects for periodic images, the sheet has its bulk crystal's permittivities over one layer's spacing, and a further 0.6 Å of vacuum, with smoothed edges, parts it from the insulator on each side. That width was fitted to the far atoms' potentials in 58 charged states of such stacks with glasses, and in five with h-BN. Each cell is a periodic stack of 200 to 350 atoms or so, and a charge's images are corrected for in a model of layered dielectrics. Each charge has the lowest form that a search found near that site with the charge kept at the defect. Where a level lies outside the stack's gap, one of its charges is only metastable, and may lie several eV over a form that gives its carrier to the bands. A layer's band edges are calculated apart, in the same functional on a k-mesh, and lined up by the potential at its inner atoms. They are the bulk material's, and lack a thin layer's confinement, though a monolayer's are those of the lone sheet. A crystal's have r²SCAN's shift from spin–orbit coupling, which nothing else has, and a glass's lie in the tails of its bands. Against 10 measured levels of dangling bonds at Si and SiC under SiO₂, HSE06 was 0.58 eV off on average (28% of the gap). That failed our check, as it did no better between like cases than predicting no change. On Si its +1/0 levels were on average 0.31 eV too low (28%), and its 0/−1 levels 0.13 eV too high (12%). On SiC those of a C adatom over a second-layer C, which may not be the measured centre, were 2.01 eV too high (62%). Against 46 measured levels of main-group defects in bulk crystals, placed in the middle of such stacks' channels, HSE06 gave a value for 43, and was 0.13 eV off on average (7% of the gap). That missed our marks, but beat predicting no change between like cases. Against 24 measured levels of transition metals placed likewise, HSE06 was 0.18 eV off on average (13% of the gap). That passed our check. Against 9 measured levels in insulators, which are less surely assigned, HSE06 gave a value for 7, and was 0.54 eV off on average (8% of the insulator's calculated gap), mostly too low. That missed our marks, but beat predicting no change between like cases. Against 36 measured valence offsets at insulators, HSE06 was 0.73 eV off on average (36% of their size), mostly too low. That missed our marks, but beat predicting no change between like cases. HSE06's isotropic hyperfine couplings were a median of 22% from 9 measured ones. That missed our marks, but beat predicting no change between like cases."], "members": [{"member": "0.7 Å into the amorphous HfO₂ from interface 1, monolayer MoS₂ under amorphous HfO₂ (started beside O160)", "note": "In HSE06's charge −2 one of the stack's own H atoms has left its bond (O155–H191), which makes another defect. Its energy and levels include that reaction.", "HSE06": 2.39, "HISS": 2.76, "r²SCAN": 1.48}, {"member": "0.8 Å into the amorphous HfO₂ from interface 1, monolayer MoS₂ under amorphous HfO₂ (started beside O124)", "note": "In HSE06's charge −2 one of the stack's own H atoms has left its bond (O155–H191), which makes another defect. Its energy and levels include that reaction.", "HSE06": 2.29, "HISS": 2.66, "r²SCAN": 1.36}, {"member": "0.8 Å into the amorphous HfO₂ from interface 1, monolayer MoS₂ under amorphous HfO₂ (started beside S7)", "note": "In HSE06's charge −2 one of the stack's own H atoms has left its bond (O155–H191), which makes another defect. Its energy and levels include that reaction.", "HSE06": 2.29, "HISS": 2.66, "r²SCAN": 1.36}, {"member": "3.3 Å into the amorphous HfO₂ from interface 1, monolayer MoS₂ under amorphous HfO₂ (started beside O166)", "note": "In HSE06's charge 0 the stack has rebonded well beyond the defect, and an atom over 5 Å away has moved by over 1 Å. Its energy and levels include that rearrangement. In HSE06's charge 0 the whole sheet has slid along the film, as only so small a cell allows. That is in its energy. In HSE06's charge +1 and 0 the added atom has displaced one of the stack's own, which leaves O166 or O128 as the interstitial. In HSE06's charge 0 the atoms that have moved or rebonded reach nearly or right across the cell, so that form may need its own periodic images. ", "HSE06": 2.89, "HISS": 3.26, "r²SCAN": 1.91}, {"member": "5.2 Å into the amorphous HfO₂ from interface 1, monolayer MoS₂ under amorphous HfO₂ (started beside O159)", "note": "Its own record counts from the other face of monolayer MoS₂, whose edge differs by -0.00 eV in HSE06. In HSE06's charge 0 the added atom has displaced one of the stack's own, which leaves O130 as the interstitial. A cell of twice the area moves HSE06's energy of charge −1 by -0.23 eV, so the values aren't converged to better than that. In a cell of twice the area, charge −1 relaxed to other bonds, which is part of its change there.", "HSE06": 3.28, "HISS": 3.63, "r²SCAN": 2.36}], "agreement": {"margin": 0.05, "all methods": {"on_each_member's_sign": {"agree": 5, "disagree": 0}, "on_each_pair's_order": {"agree": 9, "disagree": 0, "too_close_to_tell": 1}}, "HISS against HSE06": {"on_each_member's_sign": {"agree": 5, "disagree": 0}, "on_each_pair's_order": {"agree": 9, "disagree": 0, "too_close_to_tell": 1}, "mean_difference": 0.366, "mean_absolute_difference_as_percent_of_the_mean_size": 13.9, "mean_absolute_difference_in_changes_between_members_as_percent_of_their_mean_size": 1.6}, "r²SCAN against HSE06": {"on_each_member's_sign": {"agree": 5, "disagree": 0}, "on_each_pair's_order": {"agree": 9, "disagree": 0, "too_close_to_tell": 1}, "mean_difference": -0.934, "mean_absolute_difference_as_percent_of_the_mean_size": 35.5, "mean_absolute_difference_in_changes_between_members_as_percent_of_their_mean_size": 5.8}}}, {"quantity": "the formation energy of charge +1, in eV, with atoms exchanged with their elements and the Fermi level at the valence edge of monolayer MoS₂", "methods_and_checks": ["Plane-wave PAW DFT, with waves that fade out about a cutoff of 510 eV and end at 561, the one k-point (¼, ¼, ¼) and 0.01 eV of Gaussian smearing. The meta-GGA r²SCAN and the screened hybrid HSE06 each relaxed all the atoms, at a fixed lattice. In this stack r²SCAN has rVV10 and HSE06 has D3(BJ), and the others have no dispersion. In the model that corrects for periodic images, the sheet has its bulk crystal's permittivities over one layer's spacing, and a further 0.6 Å of vacuum, with smoothed edges, parts it from the insulator on each side. That width was fitted to the far atoms' potentials in 58 charged states of such stacks with glasses, and in five with h-BN. Each cell is a periodic stack of 200 to 350 atoms or so, and a charge's images are corrected for in a model of layered dielectrics. Each charge has the lowest form that a search found near that site with the charge kept at the defect. Where a level lies outside the stack's gap, one of its charges is only metastable, and may lie several eV over a form that gives its carrier to the bands. A layer's band edges are calculated apart, in the same functional on a k-mesh, and lined up by the potential at its inner atoms. They are the bulk material's, and lack a thin layer's confinement, though a monolayer's are those of the lone sheet. A crystal's have r²SCAN's shift from spin–orbit coupling, which nothing else has, and a glass's lie in the tails of its bands. Against 10 measured levels of dangling bonds at Si and SiC under SiO₂, HSE06 was 0.58 eV off on average (28% of the gap). That failed our check, as it did no better between like cases than predicting no change. On Si its +1/0 levels were on average 0.31 eV too low (28%), and its 0/−1 levels 0.13 eV too high (12%). On SiC those of a C adatom over a second-layer C, which may not be the measured centre, were 2.01 eV too high (62%). Against 46 measured levels of main-group defects in bulk crystals, placed in the middle of such stacks' channels, HSE06 gave a value for 43, and was 0.13 eV off on average (7% of the gap). That missed our marks, but beat predicting no change between like cases. Against 24 measured levels of transition metals placed likewise, HSE06 was 0.18 eV off on average (13% of the gap). That passed our check. Against 9 measured levels in insulators, which are less surely assigned, HSE06 gave a value for 7, and was 0.54 eV off on average (8% of the insulator's calculated gap), mostly too low. That missed our marks, but beat predicting no change between like cases. Against 36 measured valence offsets at insulators, HSE06 was 0.73 eV off on average (36% of their size), mostly too low. That missed our marks, but beat predicting no change between like cases. HSE06's isotropic hyperfine couplings were a median of 22% from 9 measured ones. That missed our marks, but beat predicting no change between like cases."], "members": [{"member": "1.1 Å into the amorphous HfO₂ from interface 1, monolayer MoS₂ under amorphous HfO₂ (started beside O166)", "note": "In HSE06's charge 0 the stack has rebonded well beyond the defect, and an atom over 5 Å away has moved by over 1 Å. Its energy and levels include that rearrangement. In HSE06's charge 0 the whole sheet has slid along the film, as only so small a cell allows. That is in its energy. In HSE06's charge +1 and 0 the added atom has displaced one of the stack's own, which leaves O166 or O128 as the interstitial. In HSE06's charge 0 the atoms that have moved or rebonded reach nearly or right across the cell, so that form may need its own periodic images. ", "HSE06": -0.15, "HISS": -0.11, "r²SCAN": 0.13}, {"member": "5.9 Å into the amorphous HfO₂ from interface 1, monolayer MoS₂ under amorphous HfO₂ (started beside O159)", "note": "Its own record counts from the other face of monolayer MoS₂, whose edge differs by -0.00 eV in HSE06. In HSE06's charge 0 the added atom has displaced one of the stack's own, which leaves O130 as the interstitial. A cell of twice the area moves HSE06's energy of charge −1 by -0.23 eV, so the values aren't converged to better than that. In a cell of twice the area, charge −1 relaxed to other bonds, which is part of its change there.", "HSE06": 0.91, "HISS": 1.04, "r²SCAN": 1.11}], "agreement": {"margin": 0.05, "all methods": {"on_each_member's_sign": {"agree": 1, "disagree": 1}, "on_each_pair's_order": {"agree": 1, "disagree": 0}}, "HISS against HSE06": {"on_each_member's_sign": {"agree": 2, "disagree": 0}, "on_each_pair's_order": {"agree": 1, "disagree": 0}, "mean_difference": 0.085, "mean_absolute_difference_as_percent_of_the_mean_size": 16.0, "mean_absolute_difference_in_changes_between_members_as_percent_of_their_mean_size": 8.5}, "r²SCAN against HSE06": {"on_each_member's_sign": {"agree": 1, "disagree": 1}, "on_each_pair's_order": {"agree": 1, "disagree": 0}, "mean_difference": 0.24, "mean_absolute_difference_as_percent_of_the_mean_size": 45.3, "mean_absolute_difference_in_changes_between_members_as_percent_of_their_mean_size": 7.5}}}]}